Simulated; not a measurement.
{"formula": "HoAsO4", "space_group": "I4_1/amd", "property": "point defect", "of": {"defect": "Mo on As's site"}, "method": {"name": "HSE06 supercell at one k-point, with the atoms held where r²SCAN left them after a search in PBEsol, and corrected for its size", "program": "VASP 6.6.1, with our DFT code for the band gap and the permittivities, and pydefect 0.10.1 for the correction"}, "notes": ["Charges from +1 to −3 were calculated, in a supercell of 72 atoms whose images lie 9.9 Å apart. There, at one mean-value k-point, away from Γ, VASP relaxed 21 defect structures with PBEsol, and then, with r²SCAN, the best at each charge that the defect held. A relaxation stops, often at its first step in the second functional, once it is predicted to gain under 4 meV more in the first or 8 meV in the second, and that gain is counted. One that runs out of steps may have up to 50 meV left. The size correction (after Kumagai and Oba) uses a static permittivity of 8.8 to 10.1 by axis.", "Where Mo has a partly filled d or f shell, its levels are less sure, since its structures and spins come from semilocal functionals, and a hybrid too can misplace such a shell.", "Only the nearest neighbours are listed, so longer bonds may be left out.", "The remaining notes are on the crystal's structure and ground state.", "Ho is calculated as trivalent, with its 4f electrons held in the core, so their moment and levels are left out. Its PAW file is pslibrary's, regenerated with an added f projector that was set by agreement with VASP.", "The gap in r²SCAN is usually too narrow, but the 4f levels that are left out, above all Pr's and Tb's, can really lie inside a wide gap, and make the real one narrower still."], "caution": "Some of these results are doubtful; see the notes after them.", "values": {"host_band_gap_eV": 6.07, "stable_charges": null, "transition_levels": [{"charges": "+1/0", "above_valence_band_eV": 4.12, "below_conduction_band_eV": 1.95}, {"charges": "0/-2", "above_valence_band_eV": null, "below_conduction_band_eV": null}]}, "structure": {"origin_choice": 2, "cell": {"a": 7.027, "c": 6.264}, "sites": [["Ho", "4a", 0, 0.75, 0.125], ["As", "4b", 0, 0.25, 0.375], ["O", "16h", 0, 0.068, 0.1995]], "relaxed_in": "r²SCAN", "starting_structure": "a calculated one from the Materials Project"}, "ground_state": {"method": "r²SCAN", "program": "our DFT code", "energy_above_hull_meV_per_atom": 0, "magnetic_order_without_4f_moments": "none"}, "notes_on_the_results": {"notes": ["VASP then ran HSE06 on five of the defect's structures and on the perfect cell, with the atoms held. Those are the states that were stable in r²SCAN or might become so, with any other spin that lay lowest in PBEsol but that neither of the two could hold, and the hybrid hasn't tested any other charge. The valence-band top is the perfect cell's highest level, moved by r²SCAN's step from its k-point to the true top, and the gap of 6.1 eV is HSE06's by our DFT code. The 4f electrons of Ho are held in the core, so any band edge, level or trapping that they would bring is left out.", "At a charge of −1 it was run only without spin, between two states that have spin. So a lower state there may have been missed, and the level that skips it isn't settled.", "As the Fermi level rises through the gap, the defect's charge seems to go from +1 to 0, then −2. (+1/0) lies 4.12 eV above the valence-band top and 1.95 eV below the conduction-band bottom. (0/−2) isn't settled, and came out 5.17 eV above the valence-band top and 0.90 eV below the conduction-band bottom. It takes more than one electron at once, but there the charge −1 lies 0.07 eV higher, so near that a negative U isn't shown.", "Counting from the valence-band top, the study from r²SCAN's energies, in the same gap, has (+1/0) at 4.27 eV; (0/−1) at 4.78 eV; (−1/−2) at 5.30 eV; (−2/−3) at 5.80 eV.", "At a charge of +1, it has 4 O at 1.76 Å, where As had 4 O at 1.69 Å. At a charge of 0, with one unpaired electron and 83% of the atoms' spin on one Mo, it has 4 O at 1.82 Å, where As had 4 O at 1.69 Å. At a charge of −2, with one unpaired electron and 83% of the atoms' spin on one Mo, it has 5 O at 1.82 to 1.94 Å, where As had 4 O at 1.69 Å, and lies 0.5 Å off the site, and one O atom has moved 1.6 Å towards the defect's site.", "At a charge of +1, HSE06 leaves a force of 0.9 eV/Å, net of any in the perfect cell, on an atom, so that state might gain up to some tenths of an eV by relaxing.", "HSE06 often makes so wide a gap too narrow, by a few tenths of an eV or, in the widest, by over 2 eV, so levels may lie further from one edge or both than is given, and one just inside the true gap may be missed.", "The remaining notes are on the crystal's structure and ground state.", "Only estimates put some other structures of this formula higher, so one may still be lower. They rest partly on a stored DFT result in our DFT code's r²SCAN+rVV10, shifted by a fit to the scale of our DFT code's r²SCAN, and partly on a structure that a learned potential relaxed, and DFT didn't."], "on_the_method": {"known_error": "Twenty donors' levels were 0.13 eV from measured ones on average, but the eight deeper than 0.1 eV were 0.3 off and the worst 1.2."}}, "run_times": {"this_property": ["Our DFT code, r²SCAN single point (12 atoms, 4×4×4 k-mesh): 6 s on 4 vCPUs (AMD EPYC).", "Our DFT code, HSE06 single point with band energies (12 atoms, 32 k-points, bands at 2 k-points): 26 s on 16 vCPUs (AMD EPYC).", "Our DFT code, r²SCAN single point with band energies (12 atoms, 5×5×5 k-mesh, bands at 4 k-points): 6 s on 4 vCPUs (AMD EPYC).", "Our DFT code, r²SCAN DFPT Γ-point phonons, permittivity and Born charges with their ground state (12 atoms, 4×4×4 k-mesh, 4×4×4 k-mesh for the field's response in a reduced basis, 8×8×8 k-mesh for the sum of the electric susceptibility): 3.0 min on 16 vCPUs (AMD EPYC).", "pydefect, finite-size charge corrections, 26 runs: 2 to 3 s each on 4 vCPUs (AMD EPYC), summing to 58 s.", "Its runs, timed or not, include those on the perfect crystal, and the semilocal search for the defect's structures."]}}